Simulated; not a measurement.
{"formula": "LaFeSn2", "space_group": "P-1", "property": "altermagnetism and spin splitting", "method": {"name": "r²SCAN", "program": "dft", "known_error": "Its classing of a given order agreed with a second analysis for all 137 antiferromagnets in our tests, so it is as sure as the calculated order and structure."}, "notes": ["The values leave out spin–orbit coupling.", "The remaining notes are on the crystal's structure and ground state.", "r²SCAN puts the magnetic metals Cr, Fe and Co too low in energy beside many of their compounds, so one that has been made can seem unstable, most of all where that element is among its competing phases.", "r²SCAN can give a metal moments that are too large, or that the real one lacks, and can choose the wrong order."], "structure": {"cell": {"a": 4.625, "b": 4.692, "c": 9.514, "alpha": 104.22, "beta": 90, "gamma": 90.5}, "sites": [["La", "2i", 0.2484, 0.3571, 0.2819], ["Fe", "2i", 0.2283, 0.1364, 0.8652], ["Sn", "2i", 0.249, 0.0856, 0.5928], ["Sn", "2i", 0.2614, 0.7241, 0.0018]], "relaxed_in": "r²SCAN", "starting_structure": "a guess, made by putting other elements into a structure that a learned potential had relaxed, and scaling its cell"}, "values": {"is_altermagnet": false, "largest_spin_moment_within_a_sphere_μB": 2.59}, "ground_state": {"method": "r²SCAN", "program": "dft", "energy_above_hull_meV_per_atom": 134, "magnetic_order": "antiferromagnetic"}, "notes_on_the_results": {"notes": ["In the calculated order, spins are parallel out to 3.77 Å, and opposed in all of the Fe–Fe pairs at 4.03 Å and in all at 4.30 Å. The real crystal's pattern can be another.", "It isn't an altermagnet, since a translation takes one spin's atoms to the other's, which makes the two spins' bands the same at every k-point. None of the orders that were searched is one.", "The remaining notes are on the crystal's structure and ground state.", "The crystal's relaxation began in space group P2_1/m with 8 atoms in the primitive cell, and didn't keep that symmetry."]}}